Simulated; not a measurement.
{"formula": "C9H13ClN2O5", "space_group": "P-1", "property": "Bader charges", "method": {"name": "r²SCAN+rVV10, with Bader's analysis of the density", "program": "our DFT code", "known_error": "In our tests on over 100 crystals, our DFT code's and VASP's mean charges of an element differed by 0.01 e in the median, and by about 0.3 e at most, in perchlorates, where our DFT code's match a calculation with all the electrons."}, "notes": ["Sites are numbered by element in the order of the structure's list, and are given only where an element's atoms differ by 0.05 e or more.", "A Bader charge is not an oxidation state: in a salt it's usually smaller, and in an alloy it also counts how the atoms share the space.", "Our own script averages the atoms' charges, and gives any maximum of the density on a bond between two like atoms of a non-metal or metalloid to those atoms.", "The remaining notes are on the crystal's structure and ground state.", "In a crystal of molecules, the gap in r²SCAN+rVV10 was typically 35 to 45% narrower than by G₀W₀ in our tests."], "values": {"mean_charges_e": {"C": 0.33, "H": 0.14, "O": -1.09, "N": -1.32, "Cl": 3.31}, "charges_of_unlike_sites_e": {"C1": 0.04, "C2": 0.48, "C3": 0.49, "C4": -0.04, "C5": -0.01, "C6": -0.02, "C7": 0.02, "C8": 0.41, "C9": 1.58, "H1": 0.02, "H2": 0.49, "H3": 0.16, "H4": 0.01, "H5": 0.54, "H6": 0.19, "H7": 0.05, "H8": 0.0, "H9": 0.17, "H10": 0.0, "H11": 0.04, "H12": 0.11, "H13": 0.04, "O1": -1.06, "O2": -1.05, "O3": -1.06, "O4": -1.06, "O5": -1.25, "N1": -1.35, "N2": -1.3}, "mean_basin_volumes_Å3": {"C": 9.2, "H": 5.7, "O": 16.3, "N": 12.9, "Cl": 5.3}}, "structure": {"cell": {"a": 4.818, "b": 8.852, "c": 13.022, "alpha": 91.6, "beta": 89.18, "gamma": 102.29}, "sites": [["C", "2i", -0.0071, 0.4714, 0.1752], ["C", "2i", 0.1259, 0.6384, 0.8975], ["C", "2i", 0.1181, 0.1816, 0.169], ["C", "2i", 0.1495, 0.7369, 0.535], ["C", "2i", 0.1823, 0.4353, 0.2456], ["C", "2i", 0.2083, 0.9286, 0.3912], ["C", "2i", 0.247, 0.2891, 0.2416], ["C", "2i", 0.2787, 0.7803, 0.4294], ["C", "2i", 0.3275, 0.5531, 0.3234], ["H", "2i", 0.0207, 0.0855, 0.6189], ["H", "2i", -0.034, 0.636, 0.3373], ["H", "2i", 0.0574, 0.4155, 0.8263], ["H", "2i", 0.0826, 0.2882, 0.4695], ["H", "2i", 0.1474, 0.8596, 0.9528], ["H", "2i", 0.1518, 0.0649, 0.1603], ["H", "2i", 0.2154, 0.6346, 0.5625], ["H", "2i", 0.2149, 0.8324, 0.5904], ["H", "2i", 0.2705, 0.6184, 0.9561], ["H", "2i", 0.2784, 1.0234, 0.4466], ["H", "2i", 0.3117, 0.9578, 0.3172], ["H", "2i", 0.3964, 0.2604, 0.2952], ["H", "2i", 0.5089, 0.792, 0.4318], ["O", "2i", 0.2779, 0.0848, 0.963], ["O", "2i", 0.2721, 0.8274, 0.1145], ["O", "2i", 0.3104, 0.1421, 0.7859], ["O", "2i", 0.417, 0.3441, 0.9124], ["O", "2i", 0.4303, 0.4498, 0.6478], ["N", "2i", 0.0617, 0.7785, 0.8978], ["N", "2i", 0.1762, 0.6555, 0.3552], ["Cl", "2i", 0.4325, 0.1858, 0.8856]], "relaxed_in": "r²SCAN+rVV10", "starting_structure": "a measured one from the Crystallography Open Database"}, "ground_state": {"method": "r²SCAN+rVV10", "program": "our DFT code", "energy_above_hull_meV_per_atom": 461, "magnetic_order": "none"}, "notes_on_the_results": {"notes": ["The remaining notes are on the crystal's structure and ground state.", "Its volume ends 9% smaller than in the measured structure from which it began. The calculation leaves out thermal and zero-point expansion."]}, "run_times": {"this_property": ["Our DFT code, r²SCAN+rVV10 single point with Bader charges (60 atoms, 84 k-points): 51 s on 16 vCPUs (Intel Xeon)."]}}